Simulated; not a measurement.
{"formula": "ZnIn2Se4", "space_group": "P-42m", "property": "second-order optical susceptibility", "method": {"name": "r²SCAN perturbation theory to third order, for the electrons at low frequency with the ions held, on the structure from r²SCAN+rVV10", "program": "The DFT code, with our own scripts for the figures over directions", "known_error": "In our tests on CdTe, ZnGeP₂, GaAs and ZnO, whose gaps in r²SCAN are under 1.5 eV, the largest entries were 1.2, 1.2, 1.35 and 3.2 times those measured with infrared light (ZnO's by Zu et al., arXiv:2304.14532), and a smaller entry was far rougher."}, "notes": ["The response has local fields but no excitons, and keeps r²SCAN's own gap, which is about 1.4 eV on its k-mesh, though a mesh can miss the band edges.", "d is half of χ⁽²⁾, in Voigt's notation with x, y and z along a, b and c. Symmetry, and Kleinman's at low frequency, gives the entries that aren't listed, and all change sign in the inverted crystal.", "A powder's d is Kurtz and Perry's root mean square over orientations, which ignores phase matching. The largest d is a size, without its sign.", "A direction in square brackets is a lattice vector's.", "The remaining notes are on the crystal's structure and ground state.", "The gap in r²SCAN+rVV10 is typically 20 to 30% too narrow, by our tests."], "structure": {"cell": {"a": 5.76, "c": 5.657}, "sites": [["Zn", "1a", 0, 0, 0], ["In", "2f", 0.5, 0, 0.5], ["Se", "4n", 0.2632, 0.2632, 0.2155]], "relaxed_in": "r²SCAN+rVV10", "starting_structure": "a calculated one from the Alexandria database"}, "values": {"powder_d_pm_per_V": 34.5, "largest_d_with_pump_and_harmonic_polarised_alike_pm_per_V": 47.2, "light_polarised_for_that_d": "along [111]", "d_pm_per_V": {"d14": 40.8}, "refractive_indices_for_light_polarised": {"across c": 2.628, "along c": 2.623}, "miller_ratio_pm_per_V": 0.168}, "ground_state": {"method": "r²SCAN+rVV10", "program": "dft", "energy_above_hull_meV_per_atom": 0, "magnetic_order": "none"}, "notes_on_the_results": {"notes": ["Miller's ratio is the powder's d over the cube of the mean linear susceptibility. The run bounds its own numerical error at 0.05 pm/V in an entry of d."]}, "run_times": {"this_property": ["r²SCAN DFPT Raman tensors and χ⁽²⁾ with their ground state (7 atoms, 4×4×4 k-mesh, 392-point k-mesh for the density and further k-points of its own for the field's response): 3.6 min on 16 vCPUs (AMD EPYC)."]}}